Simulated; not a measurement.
{"formula": "Ba4GaON3", "space_group": "Pbca", "property": "elastic stiffness", "method": {"name": "r²SCAN, from the stresses under small strains with the atoms relaxed, at 0 K", "program": "dft", "known_error": "In our tests of r²SCAN on semiconductors and insulators without moments, the bulk modulus was typically 6% from the measured one (167 crystals), and the shear modulus 4%, mostly too high (57)."}, "notes": ["The remaining notes are on the crystal's structure and ground state.", "The gap in r²SCAN is typically 20 to 30% too narrow, by our tests."], "caution": "Some of these results are doubtful; see the notes after them.", "structure": {"cell": {"a": 7.876, "b": 24.719, "c": 7.865}, "sites": [["Ba", "8c", 0.0172, 0.0609, 0.1464], ["Ba", "8c", 0.0515, 0.7347, 0.7364], ["Ba", "8c", 0.1408, 0.5625, 0.8359], ["Ba", "8c", 0.1906, 0.149, 0.4661], ["Ga", "8c", 0.2025, 0.1712, 0.0154], ["O", "8c", 0.2613, 0.0266, 0.5219], ["N", "8c", 0.0714, 0.1275, 0.8609], ["N", "8c", 0.1415, 0.6316, 0.1508], ["N", "8c", 0.1874, 0.2471, 0.0094]], "relaxed_in": "r²SCAN", "starting_structure": "a measured one from the Crystallography Open Database"}, "values": {"bulk_modulus_GPa": null, "shear_modulus_GPa": null, "young_modulus_GPa": null, "poisson_ratio": null, "elastically_stable": null, "elastic_constants_GPa": null, "density_g_per_cm3": 5.87}, "ground_state": {"method": "r²SCAN", "program": "dft", "energy_above_hull_meV_per_atom": 50, "magnetic_order": "none"}, "notes_on_the_results": {"notes": ["A strain of about 1% moves atoms by up to 0.74 Å, and that cell ends about 3 meV per atom below the relaxed crystal. So the crystal is unstable, or only a small barrier keeps it from a lower structure, and there are no reliable elastic constants. Atoms of the site Ba2, counting that element's sites in the structure's order, move furthest, one of them roughly along b, under the strain ε₁ = +1%, ε₄ = +1.5% (x along a and y in the plane of a and b).", "A linear fit to the stresses all the same gives, in GPa, C₁₁ = 28.6, C₁₂ = 19.8, C₁₃ = 52.9, C₂₂ = 83.5, C₂₃ = 33.3, C₃₃ = 65.2, C₄₄ = 2.6, C₅₅ = 32.8, C₆₆ = 20.3 (atoms relaxed under strains of about 1%, x along a and y in the plane of a and b). By those the crystal would be mechanically unstable, but such a fit can't show that it is. These numbers may be far off, and don't count as results.", "That fit includes the lower structure's stress, so its numbers aren't this crystal's."]}, "run_times": {"this_property": ["r²SCAN relaxation in a fixed cell for the elastic constants, 3 runs (72 atoms, 12 k-points): from 81 s (6 steps) to 1.8 min (7 steps) on 16 vCPUs, summing to 4.5 min.", "r²SCAN relaxation in a fixed cell for the elastic constants, 3 runs (72 atoms, 12 k-points): from 6 s (6 steps) to 8 s (9 steps) on one H100 GPU, summing to 20 s.", "Together these used 72 vCPU-minutes and 20 s of an H100."]}}